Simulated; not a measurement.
{"formula": "Dy2O3", "space_group": "P-3m1", "property": "point defect", "of": {"defect": "Cl on O's site", "site": ["O", "1a", 0, 0, 0]}, "method": {"name": "HSE06 supercell at one k-point, with the atoms held where r²SCAN left them after a search in PBEsol, and corrected for its size", "program": "VASP 6.6.1, with our DFT code for the band gap and the permittivities, and pydefect 0.10.1 for the correction", "known_error": "Twenty donors' levels were 0.13 eV from measured ones on average, but the eight deeper than 0.1 eV were 0.3 off and the worst 1.2."}, "notes": ["Charges from +1 to −1 were calculated, in a supercell of 70 atoms whose images lie 9.7 Å apart. There, at one mean-value k-point, away from Γ, VASP relaxed nine defect structures with PBEsol, and then, with r²SCAN, the best at each charge that the defect held. A relaxation stops, often at its first step in the second functional, once it is predicted to gain under 4 meV more in the first or 8 meV in the second, and that gain is counted. One that runs out of steps may have up to 50 meV left. The size correction (after Kumagai and Oba) uses a static permittivity of 18.4 to 18.8 by axis. Of two sites it is on the one that is lowest at a charge of +1, by 1.53 eV in PBEsol. Its other charges were started only there, and on another site its levels may differ.", "Only the nearest neighbours are listed, so longer bonds may be left out.", "The remaining notes are on the crystal's structure and ground state.", "Dy is calculated as trivalent, with its 4f electrons held in the core, so their moment and levels are left out. Its PAW file is pslibrary's, regenerated with an added f projector that was set by agreement with VASP.", "The gap in r²SCAN is usually too narrow, but the 4f levels that are left out, above all Pr's and Tb's, can really lie inside a wide gap, and make the real one narrower still."], "caution": "Some of these results are doubtful; see the notes after them.", "structure": {"cell": {"a": 3.656, "c": 5.808}, "sites": [["Dy", "2d", "1/3", "2/3", 0.2491], ["O", "1a", 0, 0, 0], ["O", "2d", "1/3", "2/3", 0.6459]], "relaxed_in": "r²SCAN", "starting_structure": "a calculated one from the Open Quantum Materials Database"}, "values": {"host_band_gap_eV": 5.75, "stable_charges": null, "transition_levels": [{"charges": "+1/-1", "above_valence_band_eV": null, "below_conduction_band_eV": null}]}, "ground_state": {"method": "r²SCAN", "program": "our DFT code", "energy_above_hull_meV_per_atom": 44, "magnetic_order_without_4f_moments": "none"}, "notes_on_the_results": {"notes": ["VASP then ran HSE06 on two of the defect's structures and on the perfect cell, with the atoms held. Those are the states that were stable in r²SCAN or might become so, and the hybrid hasn't tested any other charge. The valence-band top is the perfect cell's highest level, moved by r²SCAN's step from its k-point to the true top, and the gap of 5.7 eV is HSE06's by our DFT code. The 4f electrons of Dy are held in the core, so any band edge, level or trapping that they would bring is left out.", "As the Fermi level rises through the gap, the defect's charge seems to go from +1 to −1. (+1/−1) isn't settled: at a charge of 0, the search for a trapped electron found only one that has at most a quarter of its orbital on any one atom, and whose depth this method can't give. Such a carrier can still be a small polaron that one atom shares with its neighbours. By r²SCAN or r²SCAN+rVV10, with the self-interaction taken out, most that we examined had over two thirds of their orbital on seven atoms. Whatever that state's energy, the charges +1 and −1 cross 5.34 eV above the valence-band top and 0.41 eV below the conduction-band bottom, so the donor level is at least that deep. The charge of −1 may not be stable at all, since the state at a charge of 0 may lie lower.", "Counting from the valence-band top, the study from r²SCAN's energies, in the same gap, has (+1/−1) unsettled at 5.33 eV. Not all of that study's levels are settled.", "At a charge of +1, it has 6 Dy at 2.73 Å and 6 O at 2.93 to 2.95 Å, where O had 6 Dy at 2.56 Å and 6 O at 2.95 Å. At a charge of −1, it has 6 Dy at 2.72 to 2.76 Å and 6 O at 2.84 to 3.01 Å, where O had 6 Dy at 2.56 Å and 6 O at 2.95 Å.", "HSE06 often makes so wide a gap too narrow, by a few tenths of an eV or, in the widest, by over 2 eV, so levels may lie further from one edge or both than is given, and one just inside the true gap may be missed.", "The remaining notes are on the crystal's structure and ground state.", "The crystal lies 44 meV per atom above another structure of this formula, one from the Materials Project in space group Ia-3."]}, "run_times": {"this_property": ["Our DFT code, r²SCAN single point (5 atoms, 196 k-points): 5 s on 4 vCPUs (AMD EPYC).", "Our DFT code, HSE06 single point with band energies (5 atoms, 100 k-points, bands at 3 k-points): 19 s on 16 vCPUs (AMD EPYC).", "Our DFT code, r²SCAN single point with band energies (5 atoms, 320 k-points, bands at 4 k-points): 5 s on 4 vCPUs (AMD EPYC).", "Our DFT code, r²SCAN DFPT Γ-point phonons, permittivity and Born charges with their ground state (5 atoms, 196 k-points, 256-point k-mesh for the field's response in a reduced basis, 864-point k-mesh for the sum of the electric susceptibility): 90 s on 4 vCPUs (AMD EPYC).", "pydefect, finite-size charge corrections, 14 runs: 2 to 4 s each on 4 vCPUs, summing to 36 s.", "Its runs, timed or not, include those on the perfect crystal, and the semilocal search for the defect's structures."]}}